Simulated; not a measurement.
{"formula": "YFeNi2", "space_group": "R-3m", "property": "magnetocrystalline anisotropy and orbital moments", "method": {"name": "r²SCAN with spin–orbit coupling, in the projected form, by second variation, summed by tetrahedra", "program": "dft", "known_error": "On 20 ferromagnetic metals in our tests, given their measured structures and orders, it had the measured easy direction for 16 and the anisotropy constant within a factor of two for 10, but another order can reverse its sign. r²SCAN has no unique form for spins that can tilt. On 60 random magnets with small cells, in the DFT code but with smearing, older PAW data and coarser k-meshes, the spin–orbit part in its multicollinear form, which we trust less, differed from the projected form's by a median of 21%, and had the other sign for 6. In the projected form, second variation came within 10% of self-consistent runs for 56 of the 58 of those that had both."}, "notes": ["The anisotropy is for 0 K, and includes the dipolar energy. We haven't tested the orbital moments against measurements.", "An element's sites are numbered as they come in the structure.", "The remaining notes are on the crystal's structure and ground state.", "r²SCAN puts the magnetic metals Cr, Fe and Co too low in energy beside many of their compounds, so one that has been made can seem unstable, most of all where that element is among its competing phases.", "r²SCAN can give a metal moments that are too large, or that the real one lacks, and can choose the wrong order."], "values": {"anisotropy_constant_MJ_per_m3": -1.32, "anisotropy_energy_meV_per_magnetic_atom": -0.16, "easy_plane_at_right_angles_to": "c", "direction_is_clear_of_the_k_point_error": true, "field_that_turns_it_out_of_the_plane_T": 5.2, "spin_magnetisation_T": 0.64, "orbital_moments_μB": {"spins along c": {"Y1": -0.006, "Y2": -0.011, "Fe1": 0.054, "Fe2": 0.05, "Ni": 0.031}, "spins along a": {"Y1": -0.005, "Y2": -0.008, "Fe1": 0.056, "Fe2": 0.057, "Ni": 0.035}}}, "structure": {"cell": {"a": 5.089, "c": 23.781}, "sites": [["Y", "3a", 0, 0, 0], ["Y", "6c", 0, 0, 0.1386], ["Fe", "3b", 0, 0, 0.5], ["Fe", "6c", 0, 0, 0.3326], ["Ni", "18h", 0.1664, 0.8336, 0.4153]], "relaxed_in": "r²SCAN", "starting_structure": "a calculated one from the Open Quantum Materials Database"}, "ground_state": {"method": "r²SCAN", "program": "dft", "energy_above_hull_meV_per_atom": 20, "magnetic_order": "ferromagnetic"}, "notes_on_the_results": {"notes": ["Spin–orbit coupling is added to the collinear state by second variation. In r²SCAN the spin moments within atomic spheres are Y1 −0.14, Y2 −0.21, Fe1 2.89, Fe2 2.94, Ni 0.54 μB. The magnetic atoms are taken to be those of Fe1, Fe2 and Ni.", "The spins lie in the plane at right angles to c. Along c they cost 0.163 meV per magnetic atom more, so K = −1.32 MJ/m³, to within about 0.01 from the k-points and how they are summed.", "In meV per magnetic atom, the energy along a less that along c is made of −0.169 from spin–orbit coupling in second variation with smearing, +0.000 from removing the smearing and +0.006 from the dipolar fields between the atoms (without a sample's shape). Half the change in each element's spin–orbit energy is Y −0.030, Fe −0.096, Ni −0.043. That splits what two elements cause together equally between them, and would add up to the first part if second order were exact.", "Orbital moments are means over a site's atoms, projected on orthogonalised (Löwdin) atomic orbitals, in second variation, and positive where parallel to the atom's spin.", "As a magnet it has no easy axis, and so no magnetic hardness.", "The dipolar part is summed over the spin density of the run without spin–orbit coupling. It leaves out each atom's field on itself, taking an atom to be all the points that lie nearest to it. With touching spheres as the atoms, it would be +0.007 meV per magnetic atom, in place of +0.006.", "In its projected form, r²SCAN sees the spin density only along the direction that is being tested, so a tilt of the spins away from that direction has no exchange field.", "The finest k-mesh has 2,048 points. The directions' energies are summed on it by tetrahedra, which have no smearing but converge more slowly with the k-mesh. The density, the spin and orbital moments and the elements' shares have a Gaussian smearing of 0.1 eV. The PAW data and the cutoff, of 561 eV, are the defaults of the DFT code."]}, "run_times": {"this_property": ["r²SCAN single point (12 atoms, 256 k-points, spin-polarised): 33 s on 4 vCPUs (Intel Xeon).", "NumPy and SciPy, dipolar sum over the spin density: 8 s on 4 vCPUs (Intel Xeon).", "r²SCAN single point with force-theorem magnetic anisotropy, continued from the converged state (12 atoms, 256 k-points, 2,048-point k-mesh for the non-self-consistent bands, spin-polarised): 5.9 min on 4 vCPUs (Intel Xeon).", "Together these used 26 vCPU-minutes."]}}